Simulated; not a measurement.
{"formula": "As2S0.75Se2.25", "space_group": "P2_1/c", "property": "random alloy", "of": {"alloy": "As2(S1-xSex)3", "x": 0.75}, "method": {"name": "r²SCAN+rVV10 on a special quasirandom cell of 80 atoms, at 0 K and without the entropy of mixing; the gap is HSE06's without spin–orbit coupling, self-consistent on one k-point, plus what a dense mesh adds in the end members, and with degenerate band edges averaged", "program": "The DFT code, and icet 4.0 for the arrangement", "known_error": "In our tests on 150 semiconductors to which it gave 1 to 4 eV, HSE06 missed the measured gap by 0.3 eV on average, and was up to about 1 eV too narrow in ionic ones; in 15 alloys, mostly of tetrahedral semiconductors, its bowing was 0.2 eV off on average."}, "notes": ["A point with no name holds a band edge of an end member, and in the alloy may lie on a valley's slope.", "The distances are means over each shared site's 2 nearest atoms.", "S is spread evenly over 3 kinds of site, though real atoms may prefer one.", "Coordinates of k are in the reciprocal axes of the conventional cell."], "values": {"band_gap_eV": 2.14, "band_gap_with_spin_orbit_eV": 2.13, "gap_type": "indirect", "valence_top_at": "zone-boundary point k = (0.5, 0, 0)", "conduction_bottom_at": "near k = (0.07, 0.29, −0.31)", "least_direct_gap_eV": 2.45, "gaps_to_the_conduction_edge_at_other_points_eV": {"Γ": 2.18, "near k = (0.23, 0.31, −0.28)": 2.19}, "bowing_at_this_x_eV": 0.26, "end_members_gaps_in_this_structure_eV": {"As2S3": 2.72, "As2Se3": 2.01}, "mixing_energy_meV_per_atom": 2.6, "interaction_parameter_eV_per_shared_site": 0.023, "formation_energy_eV_per_atom": -0.143, "density_g_per_cm3": 4.57, "volume_Å3_per_atom": 25.55, "volume_above_vegards_law_percent": 0.2, "mean_nearest_neighbour_distances_Å": {"As–S": 2.29, "As–Se": 2.42}}, "structure": {"cell": {"a": 4.316, "b": 9.931, "c": 12.646, "beta": 109.46}, "sites": [["As", "4e", 0.1204, 0.3034, 0.2347], ["As", "4e", 0.3894, 0.177, 0.0107], [{"S": 0.25, "Se": 0.75}, "4e", 0.0575, 0.7026, 0.1226], [{"S": 0.25, "Se": 0.75}, "4e", 0.1805, 0.0943, 0.1521], [{"S": 0.25, "Se": 0.75}, "4e", 0.3733, 0.6204, 0.9026]], "relaxed_in": "r²SCAN+rVV10", "starting_structure": "one between the relaxed As2S3 and As2Se3, both begun in the structure of As2S3, which is a measured one from the Crystallography Open Database"}, "ground_state": {"method": "r²SCAN+rVV10", "program": "dft", "energy_above_hull_meV_per_atom": 6}, "notes_on_the_results": {"notes": ["Among measured and predicted phases the hull is of As2Se3 (P2_1/c) and As2SeS2 (P2_1/c), and lies 3 meV per atom below the end members in this structure, from which the mixing energy is taken.", "The structure is the supercell's average, in As2S3's symmetry, and the atoms lie up to 0.17 Å from its sites. A learned potential took the relaxation's first steps, and DFT finished it.", "The formation energy is relative to grey As, orthorhombic S₈ and trigonal Se.", "Another structure of this formula, one from our own calculations in space group P1, lies 3 meV per atom below the crystal, which counts as a tie, and has nearly the same volume."]}, "run_times": {"this_property": ["r²SCAN+rVV10 single point, 2 runs (20 atoms, 20 k-points, spin-polarised): 8 to 9 s each on 16 vCPUs (AMD EPYC).", "r²SCAN+rVV10 relaxation, 4 runs (20 atoms): from 6 s (84 k-points, 2 steps) to 18 s (20 k-points, 10 steps) on 16 vCPUs (AMD EPYC), summing to 44 s.", "r²SCAN+rVV10 single point with band energies, 3 runs (20 atoms, 20 k-points): from 9 s (bands at 37 k-points) to 14 s (bands at 72 k-points) on 16 vCPUs (AMD EPYC), summing to 34 s.", "The learned potential PET-MAD, first guess at the structure, which DFT may not use (20 atoms): 16 s on 4 vCPUs (Intel Xeon).", "r²SCAN+rVV10 single point, 2 runs (20 atoms, spin-polarised): 15 s (20 k-points) and 20 s (16 k-points) on 16 vCPUs (Intel Xeon).", "r²SCAN+rVV10 single point, 2 runs (20 atoms, 32 k-points): 19 to 26 s each on 4 vCPUs (Intel Xeon).", "r²SCAN+rVV10 relaxation, 5 runs: from 10 s (20 atoms, 12 k-points, 6 steps) to 3.7 min (80 atoms, 2×2×2 k-mesh, 9 steps) on 16 vCPUs (Intel Xeon), summing to 5.0 min.", "r²SCAN+rVV10 single point with band energies, 4 runs: from 12 s (20 atoms, 20 k-points, bands at 30 k-points) to 69 s (80 atoms, 1 k-point, bands at 7 k-points) on 16 vCPUs (Intel Xeon), summing to 2.2 min.", "r²SCAN+rVV10 single point with band energies, 2 runs (20 atoms, 4 k-points, bands at 5 k-points): 11 to 27 s each on 4 vCPUs (Intel Xeon).", "The learned potential PET-MAD, relaxations of the shaken end members, with the choice of their supercell (80 atoms): 78 s on 4 vCPUs (Intel Xeon).", "HSE06 single point with band energies, 3 runs (20 atoms, bands at 5 k-points): from 27 s (24 k-points) to 72 s (4 k-points) on 16 vCPUs (Intel Xeon), summing to 2.4 min.", "HSE06 single point with band energies (20 atoms, 45 k-points, bands at 5 k-points): 42 s on 32 vCPUs (Intel Xeon).", "icet and the learned potential PET-MAD, search for a special quasirandom structure, and its relaxation to start DFT from (80 atoms): 60 s on 4 vCPUs (Intel Xeon).", "r²SCAN+rVV10+SOC single point with band energies, 2 runs (20 atoms, 4 k-points, bands at 5 k-points): 8 to 15 s each on 16 vCPUs.", "HSE06 single point with unfolded bands (80 atoms, 1 k-point, bands at 5 k-points): 25 min on 32 vCPUs (Intel Xeon).", "Together these used 17 vCPU-hours.", "Its runs, timed or not, include those on its pure end members."]}}